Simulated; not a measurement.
{"formula": "RbCuInBr6", "space_group": "P1", "property": "relaxed structure and formation energy", "method": {"name": "r²SCAN+rVV10", "program": "dft"}, "notes": ["The hull is built from a list of measured and predicted phases of these elements, in the same method. Most of those were relaxed by a learned potential and then loosely by DFT, which in a few left the potential's cell as it was.", "In our tests the cohesive energies of 22 transition metals missed by 0.4 eV per atom on average, and a compound carries its elements' errors in proportion.", "A label such as Br1 counts that element's sites, in the structure's order.", "The formation energy is relative to bcc Rb, fcc Cu, fcc In and solid Br₂.", "Our list of phases has no other structure of this formula, so none was compared.", "Its gap is called direct or indirect in the zone of the magnetic cell, which is twice as large as the crystal's primitive cell and folds its bands.", "Without a U, the gap in r²SCAN+rVV10 of a compound with moments on an open d shell can be several times too narrow.", "r²SCAN+rVV10 can choose the wrong magnetic order, or give one to a crystal that really has none."], "caution": "Some of these results are doubtful; see the notes after them.", "structure": {"cell": {"a": 6.63, "b": 6.693, "c": 7.114, "alpha": 93.89, "beta": 97.98, "gamma": 110.38}, "sites": [["Rb", "1a", 0, 0, 0], ["Cu", "1a", 0.2158, 0.6823, 0.5517], ["In", "1a", 0.5947, 0.3667, 0.493], ["Br", "1a", 0.2749, 0.4637, 0.2872], ["Br", "1a", 0.337, 0.0629, 0.6822], ["Br", "1a", 0.5208, 0.6424, 0.7584], ["Br", "1a", 0.5732, 0.0805, 0.2241], ["Br", "1a", 0.89, 0.7044, 0.3618], ["Br", "1a", 0.9475, 0.4145, 0.7459]], "relaxed_in": "r²SCAN+rVV10", "before_relaxation": {"source": "a calculated one from the Alexandria database", "space_group": "P1", "cell": {"a": 6.767, "b": 6.906, "c": 7.637, "alpha": 92.41, "beta": 95.91, "gamma": 112.93}, "sites": [["Rb", "1a", 0, 0, 0], ["Cu", "1a", 0.2582, 0.6653, 0.5284], ["In", "1a", 0.6219, 0.3397, 0.4903], ["Br", "1a", 0.312, 0.4352, 0.2976], ["Br", "1a", 0.3473, 0.0228, 0.675], ["Br", "1a", 0.5513, 0.624, 0.7219], ["Br", "1a", 0.5849, 0.0598, 0.2365], ["Br", "1a", 0.9383, 0.6702, 0.3451], ["Br", "1a", 0.9598, 0.3841, 0.7224]]}}, "values": {"formation_energy_eV_per_atom": -1.004, "energy_above_hull_meV_per_atom": 49, "cohesive_energy_eV_per_atom": 2.84, "band_gap_eV": 0.87, "gap_is_direct": false, "least_direct_gap_eV": 0.96, "density_g_per_cm3": 4.24, "volume_Å3_per_atom": 32.31, "magnetic_order": "antiferromagnetic", "kind_of_order_is_decided_in_this_method": true, "net_moment_μB_per_formula_unit": 0.0, "dimensions_of_bonding": 3, "is_polar": true, "nearest_neighbours_Å": {"Cu–Br": 2.43, "In–Br": 2.57, "Rb–Br": 3.34}, "neighbours": {"Rb": "8 Br at 3.34 to 4.08 Å [1 more Br at 4.68 Å]", "Cu": "5 Br at 2.43 to 2.66 Å [CuBr₅ trigonal bipyramid]", "In": "6 Br at 2.57 to 2.76 Å [InBr₆ octahedron, angles 78 to 106°]", "Br1, Br2, Br3 and Br5": "1 Cu at 2.43 to 2.46 Å, 1 In at 2.70 to 2.76 Å (Cu–Br–In 95 to 119°) and 1 Rb at 3.34 to 3.38 Å", "Br4": "1 In at 2.57 Å and 2 Rb at 3.61 and 3.75 Å", "Br6": "1 In at 2.65 Å, 1 Cu at 2.66 Å (In–Br–Cu 93°) and 2 Rb at 3.50 and 4.08 Å"}, "shortest_distances_of_other_pairs_Å": {"Cu–In": 3.85}, "lowest_mixture_of_other_formulas": [{"formula": "Rb3In2Br9", "space_group": "P6_3/mmc", "share_of_atoms": 0.518, "formation_energy_eV_per_atom": -1.471, "structure_is_from": "Alexandria"}, {"formula": "CuBr2", "space_group": "C2/m", "share_of_atoms": 0.333, "formation_energy_eV_per_atom": -0.422, "structure_is_from": "the Materials Project"}, {"formula": "InBr3", "space_group": "C2/m", "share_of_atoms": 0.148, "formation_energy_eV_per_atom": -1.007, "structure_is_from": "the Materials Project"}], "energy_above_that_mixture_meV_per_atom": 49}, "notes_on_the_results": {"notes": ["DFT reaches this structure both by itself and after a learned potential has taken the relaxation's first steps. No distortion of lower symmetry was looked for, except any that an order of spins or orbitals brings, so the crystal may be unstable against one.", "The crystal's relaxation moved far from the starting structure.", "Through its 5 Br, Cu shares edges with 2 In, and a corner with 1 In. Through its 6 Br, In shares edges with 2 Cu, and a corner with 1 Cu. That count leaves out Rb."], "on_the_method": {"known_error": "On compounds with a large volume per atom in our tests, it missed measured formation enthalpies by 0.06 eV per atom and volumes by 1.7% on average. Its competing phases and elements may have used any of our builds. Put on one zero, their energies agreed within 0.13 meV per atom in nine of ten, but about one magnetic run in fifty ended in another state."}}, "run_times": {"relaxation_and_ground_state": ["The learned potential PET-MAD, first guess at the structure, which DFT may not use (9 atoms): 13 s on 4 vCPUs (Intel Xeon).", "r²SCAN+rVV10 single point, 24 runs (spin-polarised): from 6 s (9 atoms, 48 k-points, light settings) to 39 s (9 atoms, 192 k-points) on 16 vCPUs, summing to 7.0 min.", "r²SCAN+rVV10 single point (9 atoms, 48 k-points, light settings): 11 s on 4 vCPUs (Intel Xeon).", "r²SCAN+rVV10 relaxation, 4 runs (9 atoms, spin-polarised): from 12 s (64 k-points, 2 steps) to 88 s (64 k-points, 14 steps) on 16 vCPUs, summing to 2.5 min.", "r²SCAN+rVV10 single point with band energies, 2 runs (18 atoms, 72 k-points, spin-polarised): 45 s (bands at 31 k-points) and 1.7 min (bands at 144 k-points) on 16 vCPUs (Intel Xeon).", "Together these used 3.2 vCPU-hours."]}}